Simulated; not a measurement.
{"formula": "ScAl2Sn", "space_group": "I4/mmm", "property": "electric field gradients and quadrupole couplings", "method": {"name": "r²SCAN", "program": "dft", "known_error": "In our tests on 74 crystals, 83 quadrupole couplings of various elements lay typically 10% from the measured ones, and within 25% four times in five, though small ones can be far off."}, "notes": ["The gradients are for atoms at rest. Vzz is the tensor's principal value of largest size. A coupling is the size of eQVzz/h, for the isotope's tabulated quadrupole moment Q (Stone, IAEA, INDC(NDS)-0833, 2021).", "Spin–orbit coupling is left out, which can move the gradients at and beside Sn. In our tests it moved some heavy elements' by next to nothing, and Bi's in Bi₂Se₃ by over half.", "The remaining notes are on the crystal's structure and ground state.", "r²SCAN puts grey tin, the reference for Sn, about 0.1 eV per atom too far below white tin, the metal (against the real difference in Mehl et al., arXiv:2010.07168). So a metal's formation energy can be about 0.1 eV too high for each Sn atom, as our fit to measured intermetallics also finds, with a wide scatter. That changes its energy above the hull only where elemental Sn is a competing phase."], "caution": "Some of these results are doubtful; see the notes after them.", "values": {"sites": {"Sc": {"Vzz_1e21_V_per_m2": -1.28, "asymmetry": 0.0, "isotope": "45Sc", "quadrupole_coupling_size_MHz": 6.81, "highest_NQR_line_MHz": 1.46}, "Al": {"Vzz_1e21_V_per_m2": -0.2, "asymmetry": 0.0, "Vzz_axis": "along c", "isotope": "27Al", "quadrupole_coupling_size_MHz": 0.712, "highest_NQR_line_MHz": 0.214}, "Sn": {"Vzz_1e21_V_per_m2": 23.7, "asymmetry": 0.0}}}, "structure": {"cell": {"a": 4.066, "c": 9.35}, "sites": [["Sc", "2a", 0, 0, 0], ["Al", "4d", 0, 0.5, 0.25], ["Sn", "2b", 0, 0, 0.5]], "relaxed_in": "r²SCAN", "starting_structure": "a calculated one from the Alexandria database"}, "ground_state": {"method": "r²SCAN", "program": "dft", "energy_above_hull_meV_per_atom": 96, "magnetic_order": "none"}, "notes_on_the_results": {"notes": ["By Löwdin's projections, Al's p orbital along the axis of Vzz holds 0.78 electrons, and the two across it 0.72 each on average. These counts move charge from anions to cations, so they compare only between sites with like neighbours, and to about 0.03 electron. In our tests an imbalance of under 0.2 electron followed the gradient poorly.", "At Sc and Sn, a coarser mesh of k-points may change the gradient by up to a quarter, or by 0.04 × 10²¹ V/m² where it is small."]}, "run_times": {"this_property": ["r²SCAN single point with electric field gradients (4 atoms, 12,800 k-points): 6 s on 16 vCPUs (AMD EPYC).", "r²SCAN single point with electric field gradients (4 atoms, 4,800 k-points): 20 s on 4 vCPUs (Intel Xeon).", "r²SCAN single point (4 atoms, 3,087 k-points): 17 s on 4 vCPUs (Intel Xeon).", "Together these used 4.1 vCPU-minutes."]}}